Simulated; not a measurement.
{"formula": "Sc3NiC4", "space_group": "Immm", "property": "vacancy", "of": {"defect": "C vacancy", "charge": 0}, "method": {"name": "r²SCAN supercell, relaxed in a fixed cell", "program": "dft", "known_error": "In 25 pure metals the vacancy's energy was 0.3 eV from the measured one on average and up to 1.1 eV off; no alloy or metallic compound was checked, and of magnetic compounds only two oxides, whose O vacancies were 0.3 and 0.9 eV too high."}, "notes": ["It is in a supercell of 72 atoms that repeats every 10.2 Å.", "In the compound the chemical potential of C is at most its element's, and wherever it is lower, the vacancy costs less by as much."], "values": {"formation_energy_with_its_atom_put_in_its_element_eV": 1.55, "the_same_with_no_atom_moved_eV": 1.98, "element_as": "graphite (space group P6_3/mmc)", "change_of_net_moment_muB": 0.0}, "structure": {"cell": {"a": 3.446, "b": 4.353, "c": 11.843}, "sites": [["Sc", "2a", 0, 0, 0], ["Sc", "4j", 0.5, 0, 0.3126], ["Ni", "2c", 0.5, 0.5, 0], ["C", "8l", 0, 0.3329, 0.3759]], "relaxed_in": "r²SCAN", "starting_structure": "a calculated one from the Materials Project"}, "ground_state": {"method": "r²SCAN", "program": "dft", "energy_above_hull_meV_per_atom": 0, "magnetic_order": "none"}, "notes_on_the_results": {"notes": ["Relaxing moves the nearest atom, C, by 0.11 Å outwards.", "A learned potential (PET-OMat) gave DFT its first guess, and found no other low minimum by pushing the atoms around this vacancy."]}, "run_times": {"this_property": ["The learned potential PET-OMat, relaxations of a supercell with a vacancy (71 atoms, 1 defect position): 25 s on 16 vCPUs (Intel Xeon).", "r²SCAN relaxation in a fixed cell, 2 runs (3×3×3 k-mesh, 5 steps): 46 s (72 atoms) and 47 s (71 atoms) on 16 vCPUs (AMD EPYC).", "r²SCAN single point, 5 runs: from 24 s (8 atoms, 1,728 k-points) to 2.9 min (71 atoms, 192 k-points) on 16 vCPUs (AMD EPYC), summing to 6.2 min.", "r²SCAN single point (8 atoms, 243 k-points): 7 s on 4 vCPUs (AMD EPYC).", "Together these used 2.2 vCPU-hours.", "Its runs, timed or not, include those on the perfect crystal, but not any shared ones behind its element's energy."]}}